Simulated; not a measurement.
{"formula": "YMgCu4", "space_group": "F-43m", "property": "plasma frequency and Fermi velocity", "method": {"name": "r²SCAN", "program": "The DFT code and BoltzTraP2 26.3.1", "known_error": "In our tests on 28 metals, its plasma frequencies missed the measured ones by 13% in the median and were mostly too high, most of all in the magnets Fe and FeSn, at 1.7 and 2.6 times the measured."}, "notes": ["BoltzTraP2 interpolated the bands from 1240 irreducible k-points. The sums over the Fermi surface are at 300 K, without spin–orbit coupling. The plasma frequency is Drude's, unscreened. All electrons are taken to have one mean free path λ, which isn't calculated. Correlations that make electrons heavier are left out."], "values": {"plasma_frequency_eV": 4.65, "rms_fermi_velocity_1e5_m_per_s": 5.66, "resistivity_times_mean_free_path_1e-16_ohm_m2": 13.2}, "structure": {"cell": {"a": 7.168}, "sites": [["Y", "4a", 0, 0, 0], ["Mg", "4c", 0.25, 0.25, 0.25], ["Cu", "16e", 0.6237, 0.6237, 0.6237]], "relaxed_in": "r²SCAN", "starting_structure": "a calculated one from the Materials Project"}, "ground_state": {"method": "r²SCAN", "program": "dft", "energy_above_hull_meV_per_atom": 0, "magnetic_order": "none"}, "run_times": {"this_property": ["r²SCAN single point with band energies, 7 runs (6 atoms, 8×8×8 k-mesh): from 15 s (bands at 35 k-points) to 45 s (bands at 320 k-points) on 4 vCPUs, summing to 3.2 min.", "r²SCAN single point with band energies, 2 runs (6 atoms, 8×8×8 k-mesh): 9 s (bands at 511 k-points) and 19 s (bands at 1,240 k-points) on 16 vCPUs (AMD EPYC).", "BoltzTraP2, band interpolation and Boltzmann transport, 5 runs (6 atoms, 5 bands): from 9 s (35 irreducible k-points) to 31 s (1,240 irreducible k-points) on 4 vCPUs (AMD EPYC), summing to 71 s.", "Together these used 25 vCPU-minutes."]}}